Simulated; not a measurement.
{"formula": "Cu8AuZn4", "space_group": "Pmm2", "property": "plasma frequency and Fermi velocity", "method": {"name": "r²SCAN", "program": "The DFT code and BoltzTraP2 26.3.1", "known_error": "In our tests on 28 metals, its plasma frequencies missed the measured ones by 13% in the median and were mostly too high, most of all in the magnets Fe and FeSn, at 1.7 and 2.6 times the measured."}, "notes": ["BoltzTraP2 interpolated the bands from 1425 irreducible k-points. The sums over the Fermi surface are at 300 K, without spin–orbit coupling. The plasma frequency is Drude's, unscreened. All electrons are taken to have one mean free path λ, which isn't calculated. Correlations that make electrons heavier are left out."], "caution": "The crystal's structure or ground state is in some doubt; see the notes after the results.", "values": {"plasma_frequency_eV": 6.96, "rms_fermi_velocity_1e5_m_per_s": 9.21, "resistivity_times_mean_free_path_1e-16_ohm_m2": 10.1, "lowest_plasma_frequency_eV": 6.2, "highest_plasma_frequency_eV": 7.54, "resistivity_times_mean_free_path_along_best_axis_1e-16_ohm_m2": 8.93, "resistivity_times_mean_free_path_along_worst_axis_1e-16_ohm_m2": 13.0}, "structure": {"cell": {"a": 2.69, "b": 4.125, "c": 15.076}, "sites": [["Cu", "1a", 0, 0, 0], ["Cu", "1a", 0, 0, 0.2798], ["Cu", "1b", 0, 0.5, 0.0948], ["Cu", "1b", 0, 0.5, 0.7106], ["Cu", "1c", 0.5, 0, 0.4144], ["Cu", "1c", 0.5, 0, 0.6825], ["Cu", "1d", 0.5, 0.5, 0.245], ["Cu", "1d", 0.5, 0.5, 0.5631], ["Au", "1a", 0, 0, 0.8322], ["Zn", "1a", 0, 0, 0.5481], ["Zn", "1b", 0, 0.5, 0.3971], ["Zn", "1c", 0.5, 0, 0.1407], ["Zn", "1d", 0.5, 0.5, 0.9367]], "relaxed_in": "r²SCAN", "starting_structure": "a calculated one from the Alexandria database"}, "ground_state": {"method": "r²SCAN", "program": "dft", "energy_above_hull_meV_per_atom": 72, "magnetic_order": "none"}, "notes_on_the_results": {"notes": ["The plasma frequency is 7.54 eV along b, 7.05 along a and 6.20 along c, with a root mean square of 6.96. On their own k-mesh, these sums have 0.28 states per eV and atom at the Fermi level.", "The resistivity times λ is 8.93 × 10⁻¹⁶ Ω m² along a, 9.12 along b and 13.0 along c, with a harmonic mean of 10.1.", "The remaining notes are on the crystal's structure and ground state.", "The crystal's relaxation moved far from the starting structure."]}, "run_times": {"this_property": ["r²SCAN single point with band energies, 8 runs (13 atoms, 264 k-points): from 18 s (bands at 216 k-points) to 92 s (bands at 713 k-points) on 16 vCPUs, summing to 7.1 min.", "BoltzTraP2, band interpolation and Boltzmann transport, 4 runs (13 atoms, 8 bands): from 11 s (105 irreducible k-points) to 22 s (1,425 irreducible k-points) on 4 vCPUs (AMD EPYC), summing to 63 s.", "Together these used 2.0 vCPU-hours."]}}